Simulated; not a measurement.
{"formula": "TbPO4", "space_group": "I4_1/amd", "property": "the elastic constants, and the bulk, shear and Young's moduli, in a hybrid", "method": {"name": "small strains in a hybrid, starting from the crystal as relaxed in r²SCANh", "program": "dft", "run_in": "r²SCANh", "as_run": ["The DFT code strained the relaxed crystal in r²SCANh. Its stresses are corrected for a coarse k-mesh by runs of r²SCAN."], "in_general": "The crystal is strained slightly along each independent direction, in the hybrid that relaxed it and its own magnetic order. Each cell's atoms are relaxed on a coarse k-mesh, and r²SCAN's change of stress on a fine one corrects for that, except in a magnetic or correlated insulator, or where a strain nearly closes r²SCAN's gap. The moduli are Hill's means at 0 K. The DFT code relaxes the crystal and each strained cell's atoms, and gives the stresses. Our own scripts combine them and fit the constants.", "caveats": ["Our PAW files hold the 4f electrons of Tb in the core, as those of a trivalent ion, so its 4f moments and levels are left out unless a method treats that shell by name."]}, "notes": ["The DFT code strained the relaxed crystal in r²SCANh. Its stresses are corrected for a coarse k-mesh by runs of r²SCAN."], "caution": "Some of these results are doubtful; see the notes after them.", "values": {"bulk_modulus_in_GPa": 157, "shear_modulus_in_GPa": 66, "Young's_modulus_in_GPa": 173}, "structure": {"origin_choice": 2, "cell": {"a": 6.912, "c": 6.033}, "sites": [["Tb", "4a", 0, 0.75, 0.125], ["P", "4b", 0, 0.25, 0.375], ["O", "16h", 0, 0.0759, 0.2166]], "relaxed_in": "r²SCANh", "starting_structure": "a measured one from the Crystallography Open Database"}, "notes_on_the_results": {"notes": ["Elastic constants in GPa (atoms relaxed under strains of about 1%, x along a and y in the plane of a and b): C₁₁ = 294, C₁₂ = 31.7, C₁₃ = 103, C₃₃ = 389, C₄₄ = 76.5, C₆₆ = 16.6.", "A polycrystal, by Hill's mean: bulk modulus 157 GPa, shear modulus 65.8 GPa, Young's modulus 173 GPa, Poisson's ratio 0.32. The crystal is so anisotropic that the mean is only a rough guide, since Reuss's and Voigt's bounds put the shear modulus between 48.4 and 83.1 GPa.", "Held at the hybrid's lattice and not its own, and with its atoms relaxed, r²SCAN gives a bulk modulus of 158 GPa and a shear modulus of 65.1 GPa."]}, "run_times": {"this_calculation": ["r²SCAN relaxation in a fixed cell for the elastic constants, 3 runs (12 atoms, 5×5×5 k-mesh): from 13 s (3 steps) to 25 s (5 steps) on 4 vCPUs (AMD EPYC), summing to 60 s.", "r²SCAN relaxation in a fixed cell for the elastic constants, 2 runs (12 atoms, 5×5×5 k-mesh): 15 s (6 steps) and 25 s (7 steps) on 16 vCPUs (AMD EPYC).", "r²SCANh relaxation in a fixed cell for the elastic constants, 4 runs (12 atoms, 3×3×3 k-mesh): from 29 s (3 steps) to 61 s (4 steps) on 16 vCPUs (AMD EPYC), summing to 3.3 min.", "r²SCAN single point for the elastic constants, 8 runs (12 atoms): from 2 s (3×3×3 k-mesh) to 6 s (5×5×5 k-mesh) on 4 vCPUs (AMD EPYC), summing to 28 s.", "Together these used 70 vCPU-minutes."]}}